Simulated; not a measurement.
{"formula": "U2Co2In", "space_group": "P4/mbm", "property": "phonon-limited electrical resistivity", "method": {"name": "An attempt at harmonic phonons and their coupling to each spin's electrons by linear response in PBEsol, without spin–orbit coupling", "program": "dft", "known_error": "It leaves out magnons and disorder of the spins, and in our tests it gave 0.24 to 0.79 times the measured resistivities of seven magnets that are ordered at 300 K, and Fe's current a polarisation of 21%, against 77% measured in a film (arXiv:2412.20531), but no crystal in those tests has f electrons among its bands."}, "notes": ["It's in PBEsol since we don't run r²SCAN's linear response on magnets.", "The remaining notes are on the crystal's structure and ground state.", "r²SCAN puts the magnetic metals Cr, Fe and Co too low in energy beside many of their compounds, so one that has been made can seem unstable, most of all where that element is among its competing phases.", "A partly filled 5f shell has several states in r²SCAN, and a calculation can end in one that is up to 0.1 eV per atom above the lowest, with another gap and another ranking of the magnetic orders. In our tests, r²SCAN's volumes for metals with moments on uranium ran from 4% too small to 7% too large.", "DFT can miss strong correlation in the 5f bands of uranium, so the real states at the Fermi level may be quite different.", "r²SCAN can give a metal moments that are too large, or that the real one lacks, and can choose the wrong order."], "caution": "The crystal's structure or ground state is in some doubt; see the notes after the results.", "values": {"resistivity_300K_microohm_cm": null}, "structure": {"cell": {"a": 7.436, "c": 3.39}, "sites": [["U", "4g", 0.1625, 0.6625, 0], ["Co", "4h", 0.3615, 0.8615, 0.5], ["In", "2b", 0, 0, 0.5]], "relaxed_in": "r²SCAN", "starting_structure": "a calculated one from the Materials Project"}, "ground_state": {"method": "r²SCAN", "program": "dft", "energy_above_hull_meV_per_atom": 97, "magnetic_order": "ferrimagnetic"}, "notes_on_the_results": {"notes": ["No value is given. PBEsol loses its moments, so the response would be of another state than the ground state's. Either state may be the real one. PBEsol treats the f electrons of U as ordinary band electrons, which is wrong where they are nearly localised.", "The remaining notes are on the crystal's structure and ground state.", "The ground state's moments on uranium are the spins alone, without the orbital moments that spin–orbit coupling brings. The real moments on uranium, and their order, may be quite different, and in many such metals they vanish."]}, "run_times": {"this_property": ["PBEsol single point, 3 runs (10 atoms): from 13 s (63 k-points, spin-polarised) to 39 s (500 k-points, spin-polarised) on 4 vCPUs (Intel Xeon), summing to 68 s.", "PBEsol relaxation (10 atoms, 192 k-points, spin-polarised, 9 steps): 51 s on 16 vCPUs (AMD EPYC).", "Together these used 18 vCPU-minutes."]}}